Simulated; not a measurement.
{"formula": "Ca3Ir4Si4", "space_group": "I-43m", "property": "electron–phonon coupling and superconductivity", "method": {"name": "Harmonic phonons and their coupling to the electrons by linear response in PBEsol, with spin–orbit coupling, and then the isotropic Eliashberg equations, with an assumed μ* of 0.13, the conventional value (arXiv:cond-mat/9604124), which we take at the phonons' root mean square energy", "program": "dft", "known_error": "In our tests on 11 heavy superconductors it gave 0.4 to 3.4 times the measured transition temperatures, and typically 0.8 times."}, "notes": ["The mesh of phonons stands for a supercell 13 Å wide. The electrons' smearing of 0.4 eV, with which the phonons were calculated, can hide a weak charge-density wave. For the sums over the Fermi surface, the phonons and their coupling were interpolated onto a much denser mesh.", "Our own script gets the gap at 0 K, which is Δ and not 2Δ, from the isotropic transition by Mitrović's fit, the coherence length from that gap, and the penetration depth from λ and the plasma energy, as means over directions for a crystal without defects.", "It's in PBEsol since the DFT code's linear response in r²SCAN doesn't take spin–orbit coupling."], "caution": "Some of these results are doubtful; see the notes after them.", "values": {"electron_phonon_coupling_lambda": 0.58, "lambda_by_the_element_that_moves": {"Ca": 0.2, "Ir": 0.2, "Si": 0.18}, "three_lowest_branches_share_of_lambda_percent": 17, "most_strongly_coupled_share_of_the_zone_that_gives_half_of_lambda_percent": 45, "superconducting_temperature_K": 2.5, "superconducting_temperature_at_other_mu_star_K": {"0.10": 3.8, "0.16": 1.5}, "superconducting_temperature_anisotropic_K": 2.5, "superconducting_temperature_by_mcmillans_formula_K": 3.0, "superconducting_temperature_by_allen_and_dynes_formula_K": 3.0, "superconducting_gap_meV": 0.38, "gap_spread_percent": 26, "london_penetration_depth_nm": 130, "coherence_length_nm": 71, "sommerfeld_coefficient_with_phonon_enhancement_mJ_per_K2_per_mol_of_formula_units": 27, "states_of_both_spins_at_fermi_level_per_eV_per_atom": 0.66, "plasma_energy_eV": 2.0, "root_mean_square_fermi_speed_1e6_m_per_s": 0.2, "coupling_weighted_logarithmic_mean_phonon_energy_meV": 18, "coupling_weighted_root_mean_square_phonon_energy_meV": 26, "lambda_times_mean_square_phonon_energy_meV2": 380, "phonon_energy_below_which_half_of_lambda_lies_meV": 18, "highest_phonon_energy_meV": 63}, "structure": {"cell": {"a": 7.421}, "sites": [["Ca", "6b", 0, 0.5, 0.5], ["Ir", "8c", 0.139, 0.139, 0.139], ["Si", "8c", 0.3167, 0.3167, 0.3167]], "relaxed_in": "r²SCAN", "starting_structure": "a measured one from the Crystallography Open Database"}, "ground_state": {"method": "r²SCAN", "program": "dft", "energy_above_hull_meV_per_atom": 0, "magnetic_order": "none"}, "notes_on_the_results": {"notes": ["The values aren't for the structure given, but for the one to which it relaxes again in PBEsol without spin–orbit coupling, where its volume is 1.0% smaller.", "The density of states is averaged over much less than 0.1 eV, and a mean over that range differs from it.", "The anisotropic transition temperature is from equations that let the gap vary over the Fermi surface, and follow the density of states away from the Fermi level. At a quarter of that temperature, the middle 90% of the states at the Fermi level have gaps of 0.35 to 0.45 meV, a spread of 26% of their mean.", "With an eighth of the points on the mesh for the Fermi surface, λ comes out 3% higher, and the transition 0.3 K higher. The density of states on the mesh for the Fermi surface is 4% above the converged one, so λ is probably about as much too high. The figure that is given for the states at the Fermi level is the converged one, and not the mesh's. The phonons' own mesh wasn't refined.", "The Fermi level lies on a narrow peak, where the density of states is 52% above its mean over about 0.2 eV either way. The smeared phonons don't feel that peak, and scattering would wash it out, so λ may be too high."]}, "run_times": {"this_property": ["PBEsol single point, 2 runs (11 atoms): 7 s (4×4×4 k-mesh) and 12 s (8×8×8 k-mesh) on 4 vCPUs (AMD EPYC).", "PBEsol relaxation (11 atoms, 6×6×6 k-mesh, 4 steps): 12 s on 4 vCPUs (AMD EPYC).", "PBEsol+SOC DFPT electron–phonon coupling with its ground state, Boltzmann resistivity and Eliashberg equations (11 atoms, 6×6×6 k-mesh, 2×2×2 q-mesh, 14×14×14 fine k- and q-mesh): 94 min on 60 vCPUs (AMD EPYC).", "Together these used 94 vCPU-hours."]}}